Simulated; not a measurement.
{"formula": "CaMgSi2O6", "space_group": "C2/c", "property": "large polarons", "method": {"name": "r²SCAN, by Fröhlich's model and Feynman's solution of it, from the band masses, the Born charges and the vibrations at Γ", "program": "dft", "known_error": "In our tests on six simple semiconductors and halides, the electrons' coupling lay within 20% of the value that follows from measurements in five (listed by Devreese, arXiv:cond-mat/0004497) and was half of it in CuCl (whose measured phonon we took from memory), and holes, edges of d or f bands and compounds of Pb, Bi or Po weren't tested."}, "notes": ["Masses are in electron masses, at the polar phonons' energy from each band edge, and α is the Fröhlich coupling. The model leaves out short-range forces, which can trap a carrier whatever its α.", "The remaining notes are on the crystal's structure and ground state.", "The gap in r²SCAN is typically 20 to 30% too narrow, by our tests."], "caution": "The crystal's structure or ground state is in some doubt; see the notes after the results.", "structure": {"cell": {"a": 9.759, "b": 8.907, "c": 5.26, "beta": 105.99}, "sites": [["Ca", "4e", 0, 0.1993, 0.25], ["Mg", "4e", 0, 0.5913, 0.25], ["Si", "8f", 0.2136, 0.0935, 0.7691], ["O", "8f", 0.1156, 0.4123, 0.1425], ["O", "8f", 0.1382, 0.2505, 0.6799], ["O", "8f", 0.1494, 0.0174, 0.0028]], "relaxed_in": "r²SCAN", "starting_structure": "a measured one from the Crystallography Open Database"}, "values": {"electron_frohlich_coupling": 2.15, "electron_polaron_binding_meV": 164, "electron_polaron_mass_m_e": 0.71, "hole_frohlich_coupling": 6.62, "hole_polaron_binding_meV": null, "hole_polaron_mass_m_e": null, "mean_longitudinal_polar_phonon_meV": 74}, "ground_state": {"method": "r²SCAN", "program": "dft", "energy_above_hull_meV_per_atom": 0, "magnetic_order": "none"}, "notes_on_the_results": {"notes": ["ε∞ is 2.85 and ε₀ is 8.06, and 1/ε∞ − 1/ε₀, as a mean over directions, is 0.226. The longitudinal polar modes that screen most lie between 31 and 139 meV. One mean stands for them only roughly.", "Electrons, at Γ: the conductivity mass is 0.47, and α uses ⟨√m⟩² = 0.46. Summed over the polar modes, α is 2.15, and with a mean phonon of 74 meV the length √(ħ/2mω) is 10.6 Å. The polaron is bound by 164 meV, and its mass is 0.71.", "Holes, at Γ: the conductivity mass is 3.9, and α uses ⟨√m⟩² = 4.5. Summed over the polar modes, α is 6.62, and with a mean phonon of 75 meV the length √(ħ/2mω) is 3.3 Å. The polaron is bound by 568 meV, and its mass is 90. With the band's anisotropy, the coupling adds to the polaron's mass, to first order, as α = 9.94 would in a round band. By direction and band, the masses run from about 0.90 to 14 or more, so one mass stands for them only roughly. The polaron's binding and mass count as no value, since so strongly coupled a carrier may well trap itself and hop, which a large polaron's model doesn't describe. Many carriers would lie further from the edge than the band was followed, so the conductivity mass and the polaron's mass are rough.", "Each band within 0.12 eV of an edge is calculated out to 0.4 Å⁻¹ from it, and interpolated smoothly between the calculated directions. The conductivity mass is from the carriers' mean squared speed in those bands, by Boltzmann's weights. Their kT is set to two fifths of the phonons' energy, so that a parabolic band's current would be carried at that energy.", "For the coupling and the range of masses, a band is taken as a parabola in each direction, which understates α and the polaron's mass where it flattens further out. Where it doesn't reach the phonons' energy, the parabola is fitted where it comes nearest to that, and is rough. In the coupling, a split-off band counts by its Boltzmann factor at 300 K, or is left out if it's over 0.04 eV away and flat in some direction. A polaron's mass is the conductivity mass times the factor that Feynman's whole solution gives for the ellipsoid that best fits its band.", "The remaining notes are on the crystal's structure and ground state.", "Learned potentials relaxed some other structures of this formula and put them higher, and DFT didn't calculate them, so one may still be lower."]}, "run_times": {"this_property": ["r²SCAN DFPT Γ-point phonons, permittivity and Born charges with their ground state (20 atoms, 45 k-points): 2.4 min on 16 vCPUs (AMD EPYC).", "r²SCAN single point with band energies (20 atoms, 45 k-points, bands at 105 k-points): 7 s on 16 vCPUs (AMD EPYC).", "Together these used 40 vCPU-minutes."]}}